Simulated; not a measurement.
{"formula": "Sr2NiGa3Ge4", "space_group": "P-4m2", "property": "relaxed structure and formation energy", "method": {"name": "r²SCAN", "program": "dft", "known_error": "On alloys and other crystals with few anions or none in our tests, it missed measured formation enthalpies by 0.05 eV per atom and volumes by 1.5% on average. Its competing phases and elements may have used any of our builds. Put on one zero, their energies agreed within 0.13 meV per atom in nine of ten, but about one magnetic run in fifty ended in another state."}, "notes": ["A learned potential took the relaxation's first steps, and DFT finished it. No distortion of lower symmetry was looked for, except any that an order of spins or orbitals brings, so the crystal may be unstable against one.", "The hull is built from a list of measured and predicted phases of these elements, in the same method. Most of those were relaxed by a learned potential and then loosely by DFT, which in a few left the potential's cell as it was.", "In our tests the cohesive energies of 22 transition metals missed by 0.4 eV per atom on average, and a compound carries its elements' errors in proportion.", "The states at the Fermi level are averaged over about 0.1 eV.", "A label such as Ga1 counts that element's sites, in the structure's order.", "Our list of phases has no other structure of this formula, so none was compared."], "structure": {"cell": {"a": 4.468, "c": 10.203}, "sites": [["Sr", "2g", 0, 0.5, 0.2414], ["Ni", "1a", 0, 0, 0], ["Ga", "1b", 0.5, 0.5, 0], ["Ga", "2g", 0, 0.5, 0.6312], ["Ge", "1c", 0.5, 0.5, 0.5], ["Ge", "1d", 0, 0, 0.5], ["Ge", "2g", 0, 0.5, 0.8801]], "relaxed_in": "r²SCAN", "before_relaxation": {"source": "a calculated one from the Alexandria database", "space_group": "P-4m2", "cell": {"a": 4.543, "c": 10.263}, "sites": [["Sr", "2g", 0, 0.5, 0.2395], ["Ni", "1a", 0, 0, 0], ["Ga", "1b", 0.5, 0.5, 0], ["Ga", "2g", 0, 0.5, 0.6337], ["Ge", "1c", 0.5, 0.5, 0.5], ["Ge", "1d", 0, 0, 0.5], ["Ge", "2g", 0, 0.5, 0.8842]]}}, "values": {"formation_energy_eV_per_atom": -0.347, "energy_above_hull_meV_per_atom": 137, "cohesive_energy_eV_per_atom": 3.58, "band_gap_eV": 0.0, "states_at_fermi_level_per_eV_per_atom": 0.32, "unenhanced_sommerfeld_coefficient_mJ_per_K2_per_mol_of_atoms": 0.75, "density_g_per_cm3": 5.98, "volume_Å3_per_atom": 20.36, "magnetic_order": "none", "dimensions_of_bonding": 3, "is_polar": false, "nearest_neighbours_Å": {"Ga–Ge": 2.54, "Ni–Ge": 2.55, "Sr–Ni": 3.32}, "neighbours": {"Sr": "2 Ni at 3.32 Å, 6 Ga (2 at 3.32 and 4 at 3.42 Å) and 8 Ge (4 at 3.39 and 4 at 3.46 Å) [1 more Ge at 3.69 Å]", "Ni": "4 Ge at 2.55 Å, 4 Ga at 3.16 Å and 4 Sr at 3.32 Å", "Ga1": "4 Ge at 2.55 Å, 4 Ni at 3.16 Å and 4 Sr at 3.32 Å", "Ga2": "5 Ge (1 at 2.54 and 4 at 2.60 Å) and 4 Sr at 3.42 Å", "Ge1 and Ge2": "4 Ga at 2.60 Å, 4 Ge at 3.16 Å and 4 Sr at 3.46 Å [distorted cuboctahedron]", "Ge3": "3 Ga (1 at 2.54 and 2 at 2.55 Å), 2 Ni at 2.55 Å and 4 Sr at 3.39 Å [1 more Sr at 3.69 Å]"}, "lowest_mixture_of_other_formulas": [{"formula": "Sr3Ga4Ge6", "space_group": "C2/m", "share_of_atoms": 0.487, "formation_energy_eV_per_atom": -0.468, "structure_is_by_analogy": true}, {"formula": "SrGe2", "space_group": "P-3m1", "share_of_atoms": 0.263, "formation_energy_eV_per_atom": -0.572, "structure_is_from": "the Materials Project"}, {"formula": "Ni2Ga3", "space_group": "P-3m1", "share_of_atoms": 0.25, "formation_energy_eV_per_atom": -0.426, "structure_is_from": "the Materials Project"}], "energy_above_that_mixture_meV_per_atom": 137}, "notes_on_the_results": {"notes": ["The formation energy is relative to fcc Sr (ferromagnetic in r²SCAN, unlike the real metal; the moments lower that metal by about 8 meV per Sr atom), ferromagnetic fcc Ni, α-Ga and diamond Ge.", "No lower state came from starting with parallel or opposed spins."]}, "run_times": {"relaxation_and_ground_state": ["The learned potential PET-OMat, first guess at the structure, which DFT may not use (10 atoms): 9 s on 4 vCPUs (AMD EPYC).", "r²SCAN single point, 8 runs (10 atoms): from 9 s (200 k-points, light settings) to 32 s (432 k-points) on 4 vCPUs, summing to 2.8 min.", "r²SCAN single point, 3 runs (20 atoms, spin-polarised, light settings): from 12 s (100 k-points) to 35 s (128 k-points) on 16 vCPUs, summing to 59 s.", "r²SCAN relaxation, 2 runs (10 atoms): 11 s (192 k-points, 5 steps) and 11 s (432 k-points, 4 steps) on 16 vCPUs.", "r²SCAN single point with band energies (10 atoms, 256 k-points, bands at 115 k-points): 19 s on 16 vCPUs (Intel Xeon).", "Together these used 38 vCPU-minutes."]}}